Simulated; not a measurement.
{"formula": "Ti15Si9C", "space_group": "P6_3mc", "property": "phonon-limited electrical resistivity", "method": {"name": "Harmonic phonons and their coupling to the electrons by linear response in PBEsol, without spin–orbit coupling, and then the Boltzmann equation, whose result our own script scales to the converged plasma energy", "program": "dft", "known_error": "In our tests on 16 compounds, which were without spin–orbit coupling, it gave 0.45 to 1.6 times the measured resistivities, and typically 0.75 times."}, "notes": ["The mesh of phonons stands for a supercell 13 Å wide. The electrons' smearing of 0.4 eV, with which the phonons were calculated, can hide a weak charge-density wave. For the sums over the Fermi surface, the phonons and their coupling were interpolated onto a much denser mesh.", "The resistivity that is given without an axis is the inverse of the conductivity's mean over directions, the mean free path is a mean too, and the plasma energy a root mean square.", "Spin fluctuations are left out, and if they are strong here they would add to the resistivity.", "In our tests on 19 superconductors, which were without spin–orbit coupling, λ in PBEsol missed the value inferred from experiment by a factor of 1.4 on average.", "It's in PBEsol since the DFT code's linear response in r²SCAN, as we've set it up, could have outlasted the time that we give a run."], "caution": "Some of these results are doubtful; see the notes after them.", "structure": {"cell": {"a": 12.873, "c": 5.134}, "sites": [["Ti", "6c", 0.0825, 0.9175, 0], ["Ti", "6c", 0.2532, 0.7468, 0.4821], ["Ti", "6c", 0.4131, 0.5869, 0.0015], ["Ti", "12d", 0.0055, 0.3355, 0.243], ["Si", "6c", 0.1314, 0.8686, 0.5061], ["Si", "6c", 0.201, 0.799, 0.9738], ["Si", "6c", 0.4667, 0.5333, 0.4989], ["C", "2b", "1/3", "2/3", 0.2415]], "relaxed_in": "r²SCAN", "starting_structure": "a guess, made by putting other elements into another crystal's structure, and relaxing or resizing it with learned potentials"}, "values": {"resistivity_300K_microohm_cm": 88, "resistivity_by_axis_300K_microohm_cm": {"a": 130, "c": 54}, "resistivity_rise_300K_percent_per_K": 0.39, "resistivity_77K_microohm_cm": 9.7, "resistivity_of_8nm_wire_along_best_of_three_axes_300K_microohm_cm": 62, "current_weighted_mean_free_path_300K_nm": 2.8, "drude_lifetime_300K_fs": 13, "electronic_thermal_conductivity_by_wiedemann_franz_300K_W_per_m_K": 8.4, "plasma_energy_eV": 2.1, "plasma_energy_by_axis_eV": {"a": 1.8, "c": 2.7}, "root_mean_square_fermi_speed_1e6_m_per_s": 0.2, "states_of_both_spins_at_fermi_level_per_eV_per_atom": 0.62, "electron_phonon_coupling_lambda": 0.36, "transport_electron_phonon_coupling": 0.37, "phonon_energy_below_which_half_of_the_transport_coupling_lies_meV": 24, "phonon_energy_below_which_half_of_the_resistivity_at_77K_lies_meV": 17}, "ground_state": {"method": "r²SCAN", "program": "dft", "energy_above_hull_meV_per_atom": 0, "magnetic_order": "none"}, "notes_on_the_results": {"notes": ["The values aren't for the structure given, but for the one to which it relaxes again in PBEsol, where its volume is 1.9% smaller.", "In μΩ cm, the resistivity is 1207 times the transport coupling, λ_tr, over the square of the plasma energy in eV, times 0.91 for how fully 300 K excites the phonons, and times 0.97 for the rest: the current favours the states that scatter least, and the bands change within kT of the Fermi level. The rise with temperature and the value at 77 K are by Ziman's formula, which at 77 K lay 10 to 80% above the full Boltzmann equation in our tests.", "The mean free path is so short that a real crystal's resistivity would begin to saturate, below the value given. The wire is a square one along c, the best of three directions at right angles, whose walls scatter every electron diffusely. Wires in other directions may differ: in our two tests on cubic metals, they gave up to 7% more in NiAl, and about twice as much in ReO₃.", "The mean free path isn't scaled to the converged plasma energy, and its convergence with the mesh for the Fermi surface wasn't checked. With an eighth of the points on the mesh for the Fermi surface, the resistivity comes out within 1%, and the wire's differs by 1%. The full mesh's density of states is within 3% of the converged one. The phonons' own mesh wasn't refined. The phonons were calculated directly at none of the wavevectors that would double the primitive cell, so an instability there could be missed."]}, "run_times": {"this_property": ["PBEsol single point (50 atoms, 20 k-points): 38 s on 4 vCPUs (Intel Xeon).", "PBEsol single point (50 atoms, 160 k-points): 42 s on 16 vCPUs (Intel Xeon).", "PBEsol relaxation (50 atoms, 72 k-points, 5 steps): 41 s on 16 vCPUs (Intel Xeon).", "PBEsol DFPT electron–phonon coupling with its ground state, Boltzmann resistivity and Eliashberg equations (50 atoms, 81 k-points, 3-point q-mesh, 1,536-point fine k- and q-mesh): 3.5 h on 60 vCPUs (Intel Xeon).", "Together these used 210 vCPU-hours."]}}